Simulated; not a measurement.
{"formula": "HoNiGa", "space_group": "Pnma", "property": "plasma frequency and Fermi velocity", "method": {"name": "r²SCAN", "program": "Our DFT code and BoltzTraP2 26.3.1", "known_error": "In our tests on 28 metals, its plasma frequencies missed the measured ones by 13% in the median and were mostly too high, most of all in the magnets Fe and FeSn, at 1.7 and 2.6 times the measured."}, "notes": ["BoltzTraP2 interpolated the bands from 440 irreducible k-points. The sums over the Fermi surface are at 300 K, without spin–orbit coupling. The plasma frequency is Drude's, unscreened. All electrons are taken to have one mean free path λ, which isn't calculated. Correlations that make electrons heavier are left out.", "The remaining notes are on the crystal's structure and ground state.", "Ho is calculated as trivalent, with its 4f electrons held in the core, so their moment and levels are left out. Its PAW file is pslibrary's, regenerated with an added f projector that was set by agreement with VASP."], "caution": "The crystal's structure or ground state is in some doubt; see the notes after the results.", "values": {"plasma_frequency_eV": 3.52, "rms_fermi_velocity_1e5_m_per_s": 3.85, "resistivity_times_mean_free_path_1e-16_ohm_m2": 16.2, "lowest_plasma_frequency_eV": 2.8, "highest_plasma_frequency_eV": 4.07, "resistivity_times_mean_free_path_along_best_axis_1e-16_ohm_m2": 12.5, "resistivity_times_mean_free_path_along_worst_axis_1e-16_ohm_m2": 24.5}, "structure": {"cell": {"a": 6.794, "b": 4.254, "c": 7.221}, "sites": [["Ho", "4c", 0.0182, 0.25, 0.1966], ["Ni", "4c", 0.292, 0.25, 0.9067], ["Ga", "4c", 0.1774, 0.25, 0.579]], "relaxed_in": "r²SCAN", "starting_structure": "a measured one from the Crystallography Open Database"}, "ground_state": {"method": "r²SCAN", "program": "our DFT code", "energy_above_hull_meV_per_atom": 0, "magnetic_order_without_4f_moments": "none"}, "notes_on_the_results": {"notes": ["The plasma frequency is 4.07 eV along b, 3.57 along a and 2.80 along c, with a root mean square of 3.52. On their own k-mesh, these sums have 0.55 states per eV and atom at the Fermi level.", "The resistivity times λ is 12.5 × 10⁻¹⁶ Ω m² along b, 15.6 along a and 24.5 along c, with a harmonic mean of 16.2.", "The remaining notes are on the crystal's structure and ground state.", "Learned potentials relaxed some other structures of this formula and put them higher, and DFT didn't calculate them, so one may still be lower."]}, "run_times": {"this_property": ["Our DFT code, r²SCAN single point with band energies, 5 runs (12 atoms, 224 k-points): from 12 s (bands at 72 k-points) to 31 s (bands at 320 k-points) on 16 vCPUs (AMD EPYC), summing to 99 s.", "BoltzTraP2, band interpolation and Boltzmann transport, 3 runs (12 atoms): from 3 s (9 bands, 72 irreducible k-points) to 5 s (10 bands, 440 irreducible k-points) on 4 vCPUs (AMD EPYC), summing to 12 s.", "Together these used 27 vCPU-minutes."]}}